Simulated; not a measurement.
{"formula": "LaPa3N6", "space_group": "P2_1/m", "property": "orbital make-up of the electronic states", "method": {"name": "r²SCAN, with Löwdin's projections of the states", "program": "our DFT code", "known_error": "In our tests on 61 crystals, our DFT code and VASP agreed within 0.05 eV on a centre and 1 point on a share nine times in ten, but another choice of orbitals often changes a share by 10 to 60% of itself, and typically moves a centre by 0.1 eV, or by 0.3 for an early metal's d and 0.7 for a metal's p."}, "notes": ["Our DFT code projects the states on free atoms' orbitals, made orthogonal by Löwdin's method, and our own script averages over energy, so counts and shares are approximate.", "A shell's centre is the mean energy of the middle 80% of its filled states, over all its element's atoms, and its marks are the means around their 10% and 90% points. Its count includes its share of the bonds, so a formally empty shell has one too.", "What a shell has below the lowest energy that is counted, as in the 2s bands of N, O and F, is left out, so its count can be short.", "Energies are from the valence-band top, and states are counted down to −12 eV. A shell may have gaps between its marks, so its centre is a mean and needn't be a level. Weight in a distant band can pull a mark far out, and the centre too.", "In reality the 5f states of Pa are much changed by spin–orbit coupling and by correlation, which are left out, so their figures are only a rough guide.", "The shares of the highest filled and the lowest empty state are means over any states that are degenerate with them. Those within 0.3 eV can differ, since a flatter band nearby can outweigh that state.", "The rest of the states lies in shells that aren't named, such as most elements' outer s, or in no orbital, as between the atoms. Most metals' empty p shells aren't projected on, so their neighbours' counts and shares take in part of that weight.", "The d shells of La and Pa are wide enough to take in part of the neighbours' states, so their weight in the filled states can be too high.", "The f shell of La is empty in the free atom, so its count is mixed in from other states, and its weight in the filled states depends much on the projection.", "The remaining notes are on the crystal's structure and ground state.", "Few compounds of Pa have been made, so a missing competing phase is likelier than usual.", "The gap in r²SCAN is typically 20 to 30% too narrow, by our tests."], "values": {"filled_shells": {"La 5d": {"electrons_per_atom": 1.4, "centre_eV": -2.0, "lower_mark_eV": -6.5, "upper_mark_eV": -0.9}, "La 4f": {"electrons_per_atom": 0.2, "centre_eV": -1.27, "lower_mark_eV": -4.1, "upper_mark_eV": -0.4}, "Pa 6d": {"electrons_per_atom": 1.9, "centre_eV": -2.9, "lower_mark_eV": -6.7, "upper_mark_eV": -1.2}, "Pa 5f": {"electrons_per_atom": 1.6, "centre_eV": -1.45, "lower_mark_eV": -4.0, "upper_mark_eV": -0.5}, "N 2p": {"electrons_per_atom": 3.8, "centre_eV": -1.93, "lower_mark_eV": -3.6, "upper_mark_eV": -0.6}}, "shares_within_0.3_eV_of_the_valence_band_top_percent": {"N 2p": 68, "Pa 5f": 20, "Pa 6d": 3, "La 5d": 2, "La 4f": 1, "the rest": 6}, "shares_within_0.3_eV_of_the_conduction_band_bottom_percent": {"La 5d": 53, "Pa 5f": 24, "Pa 6d": 15, "N 2p": 4, "La 4f": 2, "the rest": 2}, "shares_of_the_highest_filled_state_percent": {"N 2p": 70, "Pa 5f": 19, "La 4f": 2, "Pa 6d": 2, "the rest": 7}, "shares_of_the_lowest_empty_state_percent": {"La 5d": 55, "Pa 6d": 19, "Pa 5f": 18, "N 2p": 5, "La 4f": 1, "the rest": 2}}, "structure": {"cell": {"a": 9.325, "b": 3.596, "c": 9.418, "beta": 105.4}, "sites": [["La", "2e", 0.0723, 0.25, 0.1861], ["Pa", "2e", 0.17, 0.25, 0.5842], ["Pa", "2e", 0.4719, 0.25, 0.3227], ["Pa", "2e", 0.6819, 0.25, 0.0213], ["N", "2e", 0.1277, 0.25, 0.9385], ["N", "2e", 0.4024, 0.25, 0.5468], ["N", "2e", 0.4509, 0.25, 0.0807], ["N", "2e", 0.6919, 0.25, 0.7792], ["N", "2e", 0.7313, 0.25, 0.2812], ["N", "2e", 0.9283, 0.25, 0.5804]], "relaxed_in": "r²SCAN", "starting_structure": "a calculated one from the Alexandria database"}, "ground_state": {"method": "r²SCAN", "program": "our DFT code", "energy_above_hull_meV_per_atom": 0, "magnetic_order": "none"}, "run_times": {"this_property": ["Our DFT code, r²SCAN single point with density of states (20 atoms, 63 k-points, 672-point k-mesh for the density of states): 48 s on 16 vCPUs (AMD EPYC)."]}}